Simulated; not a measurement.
{"formula": "EuAgW2O8", "space_group": "C2/m", "property": "relaxed structure and formation energy", "method": {"name": "r²SCAN", "program": "dft", "known_error": "On oxides and halides in our tests, it missed measured formation enthalpies by 0.07 eV per atom and volumes by 1% on average. Its competing phases and elements may have used any of our builds. Put on one zero, their energies agreed within 0.13 meV per atom in nine of ten, but about one magnetic run in fifty ended in another state."}, "notes": ["A learned potential took the relaxation's first steps, and DFT finished it. No distortion of lower symmetry was looked for, except any that an order of spins or orbitals brings, so the crystal may be unstable against one.", "The values with spin–orbit coupling rest on a further run, with no atom moved and the spins started along c. All the others leave it out.", "The hull is built from a list of measured and predicted phases of these elements, in the same method. Most of those were relaxed by a learned potential and then loosely by DFT, which in a few left the potential's cell as it was.", "In our tests the cohesive energies of 22 transition metals missed by 0.4 eV per atom on average, and a compound carries its elements' errors in proportion.", "A label such as W1 counts that element's sites, in the structure's order.", "r²SCAN puts Eu's filled 4f levels too high, which narrows the gap of a compound of divalent Eu or closes it, and its volume can be 5% too small. It also binds trivalent Eu too weakly, by about 0.6 eV for each Eu atom beyond its usual error, in our test against measurement.", "Beside the open 4f shell of trivalent Ce, Eu or Yb, the gap in r²SCAN usually opens at the 4f levels, and was 4 to 8 times too narrow in our tests on five oxides.", "r²SCAN can choose the wrong magnetic order, or give one to a crystal that really has none."], "caution": "Some of these results are doubtful; see the notes after them.", "structure": {"cell": {"a": 10.026, "b": 10.796, "c": 7.297, "beta": 127.41}, "sites": [["Ag", "4i", 0.1884, 0, 0.5127], ["Eu", "4g", 0, 0.1925, 0], ["W", "4h", 0, 0.3326, 0.5], ["W", "4i", 0.2954, 0, 0.0331], ["O", "4i", 0.0636, 0, 0.8697], ["O", "4i", 0.4783, 0, 0.6617], ["O", "8j", 0.0507, 0.2326, 0.3588], ["O", "8j", 0.1721, 0.372, 0.0882], ["O", "8j", 0.2215, 0.3759, 0.7516]], "relaxed_in": "r²SCAN", "before_relaxation": {"source": "a calculated one from the Materials Project", "space_group": "C2/m", "cell": {"a": 10.29, "b": 11.055, "c": 7.468, "beta": 127.47}, "sites": [["Ag", "4i", 0.1916, 0, 0.5143], ["Eu", "4g", 0, 0.1992, 0], ["W", "4h", 0, 0.3362, 0.5], ["W", "4i", 0.288, 0, 0.033], ["O", "4i", 0.0586, 0, 0.8625], ["O", "4i", 0.4781, 0, 0.657], ["O", "8j", 0.0506, 0.2348, 0.3601], ["O", "8j", 0.1738, 0.3736, 0.0855], ["O", "8j", 0.2229, 0.377, 0.7545]]}}, "values": {"formation_energy_eV_per_atom": -2.32, "energy_above_hull_meV_per_atom": 0, "cohesive_energy_eV_per_atom": 5.96, "band_gap_eV": 0.25, "gap_is_direct": false, "least_direct_gap_eV": 0.26, "density_g_per_cm3": 8.0, "volume_Å3_per_atom": 13.07, "magnetic_order": "ferromagnetic", "kind_of_order_is_decided_in_this_method": false, "net_moment_μB_per_formula_unit": 6.0, "formation_energy_with_spin_orbit_eV_per_atom": -2.316, "band_gap_with_spin_orbit_eV": 0.25, "dimensions_of_bonding": 3, "is_polar": false, "nearest_neighbours_Å": {"W–O": 1.77, "Eu–O": 2.34, "Ag–O": 2.37}, "neighbours": {"Ag": "8 O (2 at 2.37 to 2.41 and 6 at 2.72 to 2.91 Å, the nearest two 132° apart)", "Eu": "8 O at 2.34 to 2.52 Å", "W1": "6 O (2 at 1.77, 2 at 1.89 and 2 at 2.24 Å) [WO₆ octahedron, uneven bonds, angles 72 to 105°]", "W2": "6 O at 1.77 to 2.15 Å [WO₆ octahedron, uneven bonds, angles 74 to 103°]", "O1": "1 W at 1.86 Å, 1 Ag at 2.37 Å and 2 Eu at 2.52 Å", "O2": "3 W (1 at 1.99 and 2 at 2.24 Å) and 1 Ag at 2.41 Å", "O3 and O4": "1 W at 1.77 Å, 1 Eu at 2.38 to 2.41 Å and 1 Ag at 2.72 to 2.75 Å", "O5": "2 W at 1.89 and 2.15 Å, 1 Eu at 2.34 Å and 1 Ag at 2.91 Å"}, "shortest_distances_of_other_pairs_Å": {"W–W": 3.25, "Ag–W": 3.26, "Eu–W": 3.5, "Ag–Eu": 3.65, "Ag–Ag": 3.67}, "lowest_mixture_of_other_formulas": [{"formula": "Eu2W3O12", "space_group": "C2/c", "share_of_atoms": 0.708, "formation_energy_eV_per_atom": -2.65, "structure_is_from": "the Materials Project"}, {"formula": "Ag2WO4", "space_group": "Pnnm", "share_of_atoms": 0.292, "formation_energy_eV_per_atom": -1.41, "structure_is_from": "the Materials Project"}], "energy_above_that_mixture_meV_per_atom": -32}, "notes_on_the_results": {"notes": ["The lowest orders that were compared lie within 1 meV per magnetic atom of each other, so in this method the crystal would order only below about 10 K, if at all, unless other pairs of spins couple more strongly.", "Through its 8 O, Ag shares faces with 2 Eu, edges with 4 W, and corners with 2 Eu and 4 W. Through its 8 O, Eu shares faces with 2 Ag, edges with 1 Eu and 2 W, and corners with 2 Ag and 6 W. Through its 6 O, W1 shares edges with 2 Ag and 3 W, and corners with 2 Ag and 4 Eu. Through its 6 O, W2 shares edges with 2 Ag, 2 Eu and 2 W, and corners with 2 Ag and 2 Eu.", "The formation energy is relative to fcc Ag, distorted bcc Eu (antiferromagnetic in r²SCAN), bcc W and O₂ molecules.", "No other structure of this formula was found to lie lower.", "Its Eu has a moment of about 6 μB, which marks it as trivalent, or nearly so. The real trivalent ion has no moment in its ground state, since its orbital moment, which is left out here, cancels its spin. r²SCAN also puts its one empty majority-spin 4f level at or just above the Fermi level, which closes any real gap or makes it far too narrow.", "The magnetic order is undecided, since the lowest states are too close to rank with confidence.", "The gap depends on the order: in r²SCAN and on the same k-points, another state, with opposed spins and no net moment, has a gap that is 0.06 eV wider.", "The band gap is indirect, from Γ to the zone-boundary point k = (0, 1, 0). Both edges of the gap belong to the majority spin. The least direct gap within one spin lies at the zone-boundary point k = (0, 1, 0). Here k is in the reciprocal axes of the conventional cell.", "Spin–orbit coupling changes the gap by at most a third, and on average narrows the direct gaps by under a third of the least one, so the bands are taken not to be inverted by it."]}, "run_times": {"relaxation_and_ground_state": ["The learned potential PET-OMat, first guess at the structure, which DFT may not use (24 atoms): 10 s on 4 vCPUs (AMD EPYC).", "r²SCAN single point (24 atoms, 3×3×3 k-mesh, spin-polarised): 36 s on 4 vCPUs (Intel Xeon).", "r²SCAN single point, 18 runs (spin-polarised): from 5 s (24 atoms, 45 k-points, light settings) to 63 s (24 atoms, 5×5×5 k-mesh) on 16 vCPUs, summing to 8.3 min.", "r²SCAN relaxation (24 atoms, 60 k-points, spin-polarised, 8 steps): 43 s on 16 vCPUs (Intel Xeon).", "r²SCAN single point with band energies, 3 runs (24 atoms, spin-polarised): from 25 s (45 k-points, bands at 14 k-points) to 50 s (5×5×5 k-mesh, bands at 29 k-points) on 16 vCPUs, summing to 1.7 min.", "r²SCAN+SOC single point with band energies, 2 runs (24 atoms, 45 k-points): 56 s (bands at 14 k-points) and 1.8 min (with a search for the band edges over many further k-points) on 16 vCPUs (Intel Xeon).", "Together these used 3.6 vCPU-hours."]}}